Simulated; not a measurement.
{"formula": "Cu2Ga2Te3S", "space_group": "C2", "property": "point defect", "of": {"defect": "S vacancy"}, "method": {"name": "HSE06 supercell at one k-point, with the atoms held where r²SCAN+rVV10 left them after a search in PBEsol, and corrected for its size", "program": "VASP 6.6.1, with our DFT code for the band gap and the permittivities, and pydefect 0.10.1 for the correction", "known_error": "Seven anion vacancies' levels were 0.5 eV from measured ones on average."}, "notes": ["Charges from +2 to −2 were calculated, in a supercell of 48 atoms whose images lie 10.9 Å apart. There, at one mean-value k-point, away from Γ, VASP relaxed eleven defect structures with PBEsol, and then, with r²SCAN+rVV10, the best at each charge that the defect held. A relaxation stops, often at its first step in the second functional, once it is predicted to gain under 4 meV more in the first or 8 meV in the second, and that gain is counted. One that runs out of steps may have up to 50 meV left. The size correction (after Kumagai and Oba) uses a static permittivity of 12.4 to 13.4 by axis.", "The remaining notes are on the crystal's structure and ground state.", "r²SCAN+rVV10 puts Cu's and Ag's filled d levels too high, so such a compound's gap is typically 0.6 to 1.1 eV too narrow, and can close."], "structure": {"cell": {"a": 12.885, "b": 5.837, "c": 5.816, "beta": 116.17}, "sites": [["Cu", "4c", 0.113, 0, 0.8357], ["Ga", "4c", 0.1194, 0.4545, 0.3866], ["Te", "2a", 0, 0.7312, 0], ["Te", "4c", 0.2495, 0.7221, 0.7656], ["S", "2b", 0, 0.2252, 0.5]], "relaxed_in": "r²SCAN+rVV10", "starting_structure": "a calculated one, made by putting other elements into a structure from the Materials Project or the Crystallography Open Database and relaxing it with the learned potential PET-OMat"}, "values": {"host_band_gap_eV": 1.48, "stable_charges": [0, -1, -2], "transition_levels": [{"charges": "0/-1", "above_valence_band_eV": 0.78, "below_conduction_band_eV": 0.7}, {"charges": "-1/-2", "above_valence_band_eV": 1.03, "below_conduction_band_eV": 0.45}]}, "ground_state": {"method": "r²SCAN+rVV10", "program": "our DFT code", "energy_above_hull_meV_per_atom": 29, "magnetic_order": "none"}, "notes_on_the_results": {"notes": ["VASP then ran HSE06 on three of the defect's structures and on the perfect cell, with the atoms held. Those are the states that were stable in r²SCAN or might become so, and the hybrid hasn't tested any other charge. The valence-band top is the perfect cell's highest level, moved by r²SCAN's step from its k-point to the true top, and the gap of 1.5 eV is HSE06's by our DFT code. These values leave out spin–orbit coupling, which narrows the ground state's gap by 0.09 eV.", "As the Fermi level rises through the gap, the defect's charge goes from 0 to −1, then −2. (0/−1) lies 0.78 eV above the valence-band top and 0.70 eV below the conduction-band bottom. (−1/−2) lies 1.03 eV above the valence-band top and 0.45 eV below the conduction-band bottom. No positive state was found to be stable in the gap.", "Counting from the valence-band top, the study from r²SCAN+rVV10's energies, in the same gap, has (0/−1) at 0.00 eV; (−1/−2) at 1.18 eV. Not all of that study's levels are settled.", "At a charge of 0, its 2 nearest Cu (at first 2.27 Å away) move about 0.7 Å inwards, and its 2 nearest Ga (at first 2.34 Å away) move about 0.55 Å inwards. At a charge of −1, with one unpaired electron and 55% of the atoms' spin on two Ga, two Te and two Cu, its 2 nearest Cu (at first 2.27 Å away) move about 0.75 Å inwards, and its 2 nearest Ga (at first 2.34 Å away) move about 0.5 Å inwards. At a charge of −2, its 2 nearest Cu (at first 2.27 Å away) move about 0.8 Å inwards, and its 2 nearest Ga (at first 2.34 Å away) move about 0.5 Å inwards."]}, "run_times": {"this_property": ["Our DFT code, r²SCAN single point, 2 runs (8 atoms): 10 s (48 k-points) and 20 s (200 k-points) on 4 vCPUs (AMD EPYC).", "Our DFT code, r²SCAN single point with band energies, 2 runs (8 atoms): 8 s (5×5×5 k-mesh, bands at 4 k-points) and 17 s (135 k-points, bands at 179 k-points) on 16 vCPUs.", "Our DFT code, r²SCAN single point with band energies (8 atoms, 135 k-points, bands at 5 k-points): 18 s on 4 vCPUs (AMD EPYC).", "Our DFT code, HSE06 single point with band energies (8 atoms, 75 k-points, bands at 2 k-points): 91 s on 16 vCPUs (AMD EPYC).", "Our DFT code, r²SCAN DFPT Γ-point phonons, permittivity and Born charges with their ground state (8 atoms, 135 k-points, 320-point k-mesh for the density and further k-points of its own for the field's response): 5.6 min on 4 vCPUs (AMD EPYC 9R45).", "pydefect, finite-size charge corrections, 12 runs: 2 to 3 s each on 4 vCPUs, summing to 25 s.", "Its runs, timed or not, include those on the perfect crystal, and the semilocal search for the defect's structures."]}}